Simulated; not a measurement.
{"material": "amorphous Ti₇₁Bi₂₉ oxide", "nominal_atomic_percent": {"Bi": 10.16, "O": 64.97, "Ti": 24.87}, "how_its_cells_were_made": "The learned potential PET-MAD-S 1.6 cooled 6 melts of about 99 atoms (starting temperature 3500 to 4200 K) at 77 to 92 K/ps, with its pressure corrected to DFT's, to 45% of their starting temperature, and then to 300 K in a few ps. VASP, in r²SCAN+rVV10 without spin, then relaxed each glass's atoms and volume at 0 K. Springs kept the hot anions from pairing. So fast a quench leaves more disorder than a real glass has, and the composition may really crystallise or unmix.", "cell": "Number 3 of 6. One cell's values scatter about the glass's.", "atoms_in_the_cell": {"Bi": 10, "O": 65, "Ti": 25}, "structure": {"method": "A learned potential's quench, last relaxed in r²SCAN+rVV10 by our DFT code.", "cubic_cell_side_angstrom": 10.9, "positions_angstrom": {"Bi": [[8.73, 1.92, 4.19], [3.53, 7.44, 6.33], [4.54, 0.56, 1.07], [9.68, 10.88, 0.25], [9.12, 5.99, 8.31], [7.31, 5.6, 4.0], [9.18, 2.34, 8.4], [1.76, 5.88, 9.73], [9.79, 4.35, 0.64], [6.93, 8.32, 1.12]], "O": [[2.17, 3.61, 9.95], [7.72, 9.83, 10.71], [1.79, 3.44, 3.11], [9.27, 3.98, 4.43], [3.96, 5.31, 10.0], [5.57, 4.4, 8.36], [1.78, 2.03, 0.96], [9.91, 8.99, 5.7], [1.97, 8.25, 10.06], [7.45, 1.63, 6.3], [3.4, 1.01, 2.86], [7.95, 7.24, 5.81], [5.88, 10.02, 2.15], [6.87, 8.02, 3.67], [6.93, 7.41, 8.75], [7.65, 3.31, 1.3], [1.74, 8.0, 4.66], [5.56, 6.34, 6.9], [0.9, 10.77, 10.16], [0.96, 10.62, 1.97], [10.51, 5.5, 9.8], [7.62, 9.75, 7.42], [5.19, 7.58, 10.78], [8.42, 4.05, 9.67], [9.16, 0.0, 8.97], [9.4, 4.15, 7.18], [7.62, 10.26, 4.69], [6.13, 4.37, 5.24], [1.18, 7.94, 2.05], [0.82, 1.98, 8.11], [8.97, 9.15, 2.53], [3.41, 6.86, 1.44], [1.25, 5.25, 0.88], [1.58, 7.86, 7.26], [3.79, 3.06, 5.01], [5.33, 10.13, 9.98], [9.16, 6.44, 1.35], [1.05, 3.31, 5.85], [0.83, 5.55, 4.71], [3.1, 9.9, 8.43], [0.51, 10.48, 7.3], [10.06, 1.32, 5.77], [3.24, 1.41, 9.59], [4.16, 2.68, 7.6], [4.1, 7.52, 8.54], [3.29, 9.76, 0.66], [4.0, 4.14, 1.54], [5.18, 0.33, 4.82], [10.42, 2.32, 10.35], [7.28, 1.56, 9.68], [4.08, 8.59, 3.62], [5.62, 0.32, 7.78], [3.24, 5.83, 3.89], [10.34, 1.8, 2.75], [10.57, 6.2, 6.68], [10.28, 8.49, 8.49], [5.93, 5.94, 2.38], [3.25, 5.18, 6.43], [6.34, 5.33, 10.67], [9.93, 7.29, 3.88], [10.44, 8.85, 0.41], [5.16, 2.76, 10.57], [5.55, 8.94, 5.95], [1.57, 1.05, 4.52], [2.87, 0.74, 6.44]], "Ti": [[0.22, 7.45, 5.37], [7.04, 10.74, 9.2], [8.58, 8.71, 4.32], [4.02, 8.84, 9.95], [1.41, 9.35, 0.76], [10.16, 7.76, 1.98], [5.48, 6.23, 9.03], [4.82, 5.73, 1.01], [1.18, 1.39, 2.71], [3.54, 1.29, 4.67], [6.62, 0.13, 6.16], [3.85, 0.75, 7.99], [6.7, 7.85, 6.92], [9.67, 9.76, 7.5], [1.29, 1.8, 9.89], [2.28, 3.81, 1.36], [2.35, 4.42, 4.67], [4.87, 4.25, 6.53], [5.62, 9.42, 3.97], [0.89, 1.32, 6.33], [10.53, 4.46, 5.71], [4.04, 3.4, 9.36], [1.36, 9.18, 8.45], [6.9, 3.5, 10.65], [2.79, 7.38, 3.04]]}}, "density": {"method": "The volume that VASP's r²SCAN+rVV10 gave after the learned potential's quench.", "known_error": "It was 4% from the measured density (root mean square) in 45 oxide glasses and dense films.", "g_per_cm3": 5.55}, "thermal_conductivity": {"method": "Calculated by the harmonic theory of Allen and Feldman, in r²SCAN+rVV10 without spin, by our plane-wave PAW DFT code. That relaxed the cell's atoms again at its volume, to 0.003 eV/Å, and found its force constants by perturbation theory, at 500 eV and Γ. They were interpolated to 4×4×4 wavevectors, with the long-ranged forces of the Born charges. A mode's diffusivity sums its couplings to the others by the heat flux, and we gave that sum's delta function a Gaussian's standard deviation of 1.1 meV, which is four spacings of the lower half of the modes. The modes have Bose–Einstein statistics, and the structure is frozen at every temperature. Anharmonicity, the long free paths of sound waves, any electrons' heat and a film's interfaces are left out.", "known_error": "It usually reads low, and it failed its check on films. For about 55 bulk oxide glasses at room temperature, it gave a median 0.8 of the measured value, and 0.65 to 1.1 for eight in ten. About a quarter of those were measured as diffusivities, which we multiplied by our own heat capacities. For 19 oxide and nitride films the median was 0.8 too, but that range was 0.5 to 1.6, and it predicted the changes between one laboratory's films no better than assuming none. In–Zn and In–Ga–Zn oxides read 0.45 to 0.75, and no oxide of Hf or Zr could be checked. Other temperatures are nearly unchecked, and the cold values can be much lower still, as Si₃N₄'s was at 100 K.", "at_300_k_w_per_m_k": 0.872, "along_x_y_and_z_at_300_k_w_per_m_k": [0.895, 0.829, 0.892], "by_temperature_w_per_m_k": {"100 K": 0.372, "150 K": 0.562, "200 K": 0.701, "250 K": 0.801, "300 K": 0.872, "400 K": 0.961, "500 K": 1.01, "600 K": 1.04}}, "dielectric_response": {"method": "Perturbation theory in r²SCAN+rVV10 by our DFT code, on a shifted 2×2×2 mesh, with the ions' part from the harmonic modes at Γ. One soft mode can dominate that part in a cell.", "known_error": "These weren't themselves checked against measurements. In 356 oxide cells both constants were a median 2% above those of a method in VASP, whose static constant erred by about 25% against measured oxides. That one was 1.6 to 1.8 times too high for five of nine films with much La or Zr, and only 0.4 to 0.6 of the four highest measured constants, those of Nb₂O₅, SrTa₂O₆, LaLuO₃ and a bismuth borate.", "electronic_dielectric_constant": 5.41, "static_dielectric_constant": 29.4, "mean_born_charges_e": {"Bi": 4.55, "O": -2.66, "Ti": 5.1}}, "run_times": ["r²SCAN+rVV10 relaxation, perturbation theory with a field and Allen–Feldman sums in our DFT code (100 atoms): 722 s on 16 vCPUs (AMD EPYC)."]}